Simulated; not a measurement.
{"formula": "CsCaAsO4", "space_group": "P2_1/m", "property": "effective masses", "method": {"name": "r²SCAN without spin–orbit coupling or phonons, as the bare bands' conductivity masses, averaged over each edge's carriers at 300 K", "program": "The DFT code and BoltzTraP2 26.3.1", "known_error": "We have no test on bands as narrow as its holes', whose masses depend strongly on the functional, and whose real carriers often hop as small polarons, while in our tests the electrons' masses of 12 semiconductors were 8% off HSE06's."}, "notes": ["A carrier's mass is the harmonic mean over directions.", "The distance to the next band is the least at one k-point, among the states within 0.1 eV of the edge.", "Values are capped at 50 mₑ. A heavier mass is only rough, and the interpolation's noise can make it far too light.", "The remaining notes are on the crystal's structure and ground state.", "The gap in r²SCAN is typically 20 to 30% too narrow, by our tests."], "values": {"electron_mass_mₑ": 0.48, "electron_masses_by_direction_mₑ": {"at 8° from the normal to the bc plane": 0.47, "along b": 0.48, "at 8° from c": 0.5}, "electron_density_of_states_mass_mₑ": 0.48, "effective_density_of_conduction_states_at_300_K_per_cm3": 8.2e+18, "conduction_bottom_at": "Γ", "distance_to_the_next_conduction_band_eV": 1.55, "hole_mass_mₑ": 6.2, "hole_masses_by_direction_mₑ": {"along b": 2.4, "at 2° from a": 18, "at 2° from the normal to the ab plane": "over 50"}, "hole_density_of_states_mass_mₑ": 8.6, "effective_density_of_valence_states_at_300_K_per_cm3": 6.3e+20, "valence_top_at": "Γ", "distance_to_the_next_valence_band_eV": 0.08}, "structure": {"cell": {"a": 5.805, "b": 5.942, "c": 7.921, "beta": 107.54}, "sites": [["Cs", "2e", 0.2055, 0.25, 0.4351], ["Ca", "2e", 0.2891, 0.25, 0.9604], ["As", "2e", 0.7455, 0.25, 0.8491], ["O", "2e", 0.9148, 0.25, 0.709], ["O", "2e", 0.9405, 0.25, 0.056], ["O", "4f", 0.4467, 0.5271, 0.176]], "relaxed_in": "r²SCAN", "starting_structure": "a calculated one from the Alexandria database"}, "ground_state": {"method": "r²SCAN", "program": "dft", "energy_above_hull_meV_per_atom": 1, "magnetic_order": "none"}, "notes_on_the_results": {"notes": ["Holes, whose edge lies at Γ: 2.36 mₑ along b, 18.3 at 2° from a and 180 at 2° from the normal to the ab plane, with a harmonic mean of 6.20. Their density-of-states mass, with all bands and valleys, is 8.55 mₑ. At the edge's own wavevector, the next band lies 0.31 eV lower. Among the states within 0.1 eV of the edge, that vertical distance falls to about 0.08 eV."]}, "run_times": {"this_property": ["r²SCAN single point with band energies, 5 runs (14 atoms, 36 k-points): from 11 s (bands at 63 k-points) to 23 s (bands at 320 k-points) on 16 vCPUs, summing to 81 s.", "r²SCAN single point with band energies (14 atoms, 36 k-points, bands at 5 k-points): 12 s on 4 vCPUs (Intel Xeon).", "BoltzTraP2, band interpolation and Boltzmann transport (14 atoms, 6 bands, 501 irreducible k-points): 32 s on 4 vCPUs (AMD EPYC).", "Together these used 25 vCPU-minutes."]}}